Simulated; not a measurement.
{"fragment": "I", "formula": "I", "covered_by": "Si*, 24 in the cell, or 15.6 a nm²", "face": "NbSi₂(10-12)", "about": "Part of a network of reactions for the thermal atomic layer deposition of NbSi2 on itself. The slab was cut from the crystal at rev-vdW-DF2's lattice (a = 4.810, c = 6.607 Å), and is 7.6 Å thick, with its lowest 52% of atoms held and Si outermost. In rev-vdW-DF2 it had the lowest surface energy, by only 1 to 3%, of 24 endings of 6 low-index faces that aren't polar, each in its smallest cell, at chemical potentials midway between those of the film's equilibria with its two neighbouring solids. In rev-vdW-DF2's tests of this slab with Cl, CO and an adatom, a finer k-mesh than the energies' moved an energy of adsorption by up to 0.006 eV (0.5%), a wider cell (where the site was the same) by 0.01 eV (1.0%), and more held layers by 0.03 eV (2.5%), where the percentages are of those energies' mean size.", "method": "Plane-wave PAW DFT in our DFT code. rev-vdW-DF2 made the structures and vibrations, from starts that learned potentials proposed, and r²SCAN+rVV10, optB88-vdW and RPBE are single points on those structures. optB88-vdW is close kin to rev-vdW-DF2, so their agreement shows little. RPBE has no dispersion, so it binds large fragments too weakly, to the slab and to each other. A star marks what is adsorbed. Energies are electronic, with no zero-point energy unless they say so. PET-MAD ran with D3 dispersion. The slab is Nb27Si60, with its lowest 45 atoms held, in a cell of 1.53 nm² by 25 Å, with a dipole correction. Its k-mesh is 2×2 shifted for structures and 3×3 shifted for energies, which are extrapolated from a Gaussian smearing of 0.2 eV. Each energy had a search for lower electronic states. rev-vdW-DF2's also tested for a magnet, and the other methods have spin only where it found one. In a bond or a structure the slab's atoms are marked (s) and the layer's (l), and z is from the slab's highest atom under the layer alone. Atoms count as bonded within 1.22 times the sum of their covalent radii plus 0.1 Å, and hollows of different stacking aren't told apart. Wavenumbers are with the slab held still, so by the reduced mass the stretch of a bond to one of its atoms is too low, by up to about half where that atom is much the lighter. The layer is held still too, so the stretch of a heavy atom's bond to one of its light atoms can be several times too low. The layer serves as the surface. Its atoms stay near their places in the lowest arrangement found in which all touch the slab, and none of the slab's moves by over about 1.8 Å. Each energy is taken against that layer alone. Whatever the equation names is added to the whole layer. Whether such a layer would form, or last at a process's temperature, isn't tested here.", "the_layer_alone_in_rev-vdW-DF2": {"copies_by_their_bonds": {"Si to 1 Nb and 1 Si": 9, "Si to 1 Si": 5, "Si to 1 Nb and 3 Si": 3, "Si to 2 Nb and 1 Si": 2, "Si to 2 Nb and 2 Si": 2, "Si to 2 Nb and 4 Si": 1, "Si to 1 Nb and 2 Si": 1, "Si to 2 Si": 1}, "contacts_of_bonding_length_between_copies": {"Si–Si": 39}, "it_rebuilds_the_face": "It moves atoms of the slab by up to about 0.9 Å."}, "known_errors": ["Against 9 binding energies of H, O and small molecules on Ru, Rh and Ir, derived from measurements, the mean absolute error was 0.33 eV (29% of the mean size) in rev-vdW-DF2, 0.49 (43%) in r²SCAN+rVV10, 0.33 (29%) in optB88-vdW and 0.29 (25%) in RPBE. In rev-vdW-DF2, all of them were too strong. RPBE's error is mostly that of NH₃ and two alkanes, which it binds too weakly or not at all. In rev-vdW-DF2, 7 differences between them of over 0.2 eV (0.61 on average) were 25% off, and 100% had the right sign. So rev-vdW-DF2 missed our pass mark (0.2 eV and 25%, with differences under 50% off and 85% right in sign). Trends between faces are barely tested. No measured case had a halogen, a precursor or a large ligand, or was on Mo or a compound.", "That check is of clean faces. Among spectators only two values were checked, water's binding among O on Ru and CO's barrier to burning among O on Rh (with 0.44 of a layer, against the measured 0.5), and the mean absolute error was 0.18 eV (20% of the mean size) in rev-vdW-DF2, 0.33 (37%) in r²SCAN+rVV10, 0.18 (21%) in optB88-vdW and 0.27 (30%) in RPBE. These are too few for a pass.", "A lower arrangement may exist. A fragment that is no step's reactant has seldom had such a start.", "Of 161 random states and tops on covered faces, a search twice as long from another seed found one lower by over 0.1 eV for 29 (18%), by 1.12 eV at most, and only a higher one for 25. It found one for 1 of the 2 that had none.", "In 14 random cases with no spin in the narrower cells, VASP's r²SCAN+rVV10 gave the saddles' heights over their two ends within 0.008 eV of this program's on average (1.0% of their mean size), and 0.04 eV at worst."], "search": "The learned potential PET-MAD relaxed 32 starts. Another learned potential relaxed the lowest again, with more starts. DFT relaxed 4 of the proposed structures.", "reaction": "I(g) → I*", "its_energy_eV": {"covered": {"rev-vdW-DF2": -2.74, "r²SCAN+rVV10": -2.86, "optB88-vdW": -2.74, "RPBE": -2.17, "range": "0.69 eV, 26% of their mean size (0.12 eV without RPBE)", "signs": "agree"}, "clean": {"rev-vdW-DF2": -2.82, "r²SCAN+rVV10": -2.89, "optB88-vdW": -2.77, "RPBE": -2.25}}, "rise_from_the_clean_face_eV": {"rev-vdW-DF2": 0.07, "r²SCAN+rVV10": 0.02, "optB88-vdW": 0.03, "RPBE": 0.08, "range": "0.06 eV, of values near zero (0.05 eV without RPBE)", "signs": "too near zero to tell"}, "in_rev-vdW-DF2": {"bonded": "I to 1 Si", "bonded_on_the_clean_face": "I to 1 Nb and 1 Si", "bonds_to_the_slab_Å": {"I1–Si(l)": [2.51]}, "bader_charge_e": -0.46, "work_function_eV": {"the_layer_alone": 4.77, "with_it": 4.79}, "structure_Å": "I1 0.00 0.00 4.11; Si(l) -0.43 -1.13 1.90"}, "doubts": ["Some of these results are doubtful; see the notes after them."], "notes_on_the_results": {"doubts": ["I* moves distant atoms of the slab or the layer by up to 0.69 Å, so its energy may include a change of the face itself.", "In rev-vdW-DF2 1 of 4 starts of I* didn't stay as they were. The lowest of those moved an atom of the surface by 1.9 Å, 0.10 eV above the given state.", "The layer itself may not last. In rev-vdW-DF2 a structure of it in which a copy rose out of contact with the slab lay 0.68 eV lower, and was set aside."]}, "run_times": ["a search for a fragment's layers with the learned potential PET-MAD (120 atoms): 4,608 s on 16 vCPUs (AMD EPYC).", "anneals by molecular dynamics, and relaxations with a learned potential, and not DFT (111 atoms): 106 s on one shared H100.", "relaxations with a learned potential, and not DFT, 2 runs (111 to 112 atoms): 2 to 13 s each on one shared H100.", "rev-vdW-DF2 relaxation of a slab in our DFT code, 12 runs (111 to 112 atoms): 88 to 264 s each on 16 vCPUs (AMD EPYC, Intel Xeon).", "rev-vdW-DF2 single point on a slab in our DFT code, with a search for lower electronic states, 5 runs (111 to 112 atoms): 31 to 645 s each on 16 vCPUs (AMD EPYC, Intel Xeon).", "a search for a fragment's poses with the learned potential PET-MAD (112 atoms): 146 s on 16 vCPUs (Intel Xeon).", "r²SCAN+rVV10 single point on a slab in our DFT code, with a search for lower electronic states, 3 runs (111 to 112 atoms): 154 to 263 s each on 16 vCPUs (AMD EPYC, Intel Xeon).", "optB88-vdW single point on a slab in our DFT code, with a search for lower electronic states, 3 runs (111 to 112 atoms): 39 to 54 s each on 16 vCPUs (AMD EPYC).", "RPBE single point on a slab in our DFT code, with a search for lower electronic states, 3 runs (111 to 112 atoms): 32 to 58 s each on 16 vCPUs (AMD EPYC).", "rev-vdW-DF2 force constants of an adsorbate by finite differences in our DFT code (112 atoms): 99 s on 16 vCPUs (AMD EPYC)."]}